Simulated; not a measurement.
{"formula": "Cs2PuV3F12", "space_group": "C2/m", "property": "relaxed structure and formation energy", "method": {"name": "r²SCAN+U (U = 1 eV on Pu and 1 eV on V)", "program": "dft", "known_error": "On 18 oxides and halides of Np and Pu in our tests, each left out of the fit of its elements' energies, it missed measured formation enthalpies by 0.04 eV per atom on average, but, partly against estimated enthalpies, it put some halides 0.05 to 0.27 too low."}, "notes": ["A learned potential took the relaxation's first steps, and DFT finished it. No distortion of lower symmetry was looked for, except any that an order of spins or orbitals brings, so the crystal may be unstable against one.", "The values with spin–orbit coupling rest on a further run, with no atom moved and the spins started along c. All the others leave it out.", "The hull is built from a list of measured and predicted phases of these elements, in the same method. Most of those were relaxed by a learned potential and then loosely by DFT, which in a few left the potential's cell as it was.", "The energies of the metals with a U, and of O₂, F₂ and Cl₂, each have a shift that is fitted to measured formation enthalpies.", "In our tests on fluorides of Cr and Co, the method favoured the metal's higher valence by about 0.2 eV per metal atom, which bears on the energy above the hull.", "The density takes Pu's mass number as 244.", "The states at the Fermi level are averaged over about 0.1 eV.", "A label such as V1 counts that element's sites, in the structure's order.", "The formation energy is relative to bcc Cs, Pu's fitted energy, V's fitted energy and F₂'s fitted energy.", "Our list of phases has no other structure of this formula, so none was compared.", "The moments on plutonium are the spins alone, without the orbital moment, which opposes the spin and is usually as large or larger. The real moments on plutonium, and their order, may be quite different, or they may vanish. With five 5f electrons plutonium's real moment is about 1 μB at most, and with six it is zero, so a larger spin here doesn't mean a larger real moment.", "Plutonium has no stable isotope, so this crystal is radioactive.", "The formation energy isn't corrected for spin–orbit coupling.", "r²SCAN+U can choose the wrong magnetic order, or give one to a crystal that really has none.", "With a U, an order of the d orbitals can distort a crystal far more than it really does."], "caution": "Some of these results are doubtful; see the notes after them.", "values": {"formation_energy_eV_per_atom": -3.347, "energy_above_hull_meV_per_atom": 34, "band_gap_eV": 0.0, "states_at_fermi_level_per_eV_per_atom": 0.41, "unenhanced_sommerfeld_coefficient_mJ_per_K2_per_mol_of_atoms": 0.96, "density_g_per_cm3": 4.92, "volume_Å3_per_atom": 16.69, "magnetic_order": "ferromagnetic", "kind_of_order_is_decided_in_this_method": false, "net_moment_μB_per_formula_unit": 13.0, "band_gap_with_spin_orbit_eV": 0.0, "states_at_fermi_level_with_spin_orbit_per_eV_per_atom": 0.4, "dimensions_of_bonding": 3, "is_polar": false, "nearest_neighbours_Å": {"V–F": 1.99, "Pu–F": 2.27, "Cs–F": 3.08}, "neighbours": {"Cs": "12 F at 3.08 to 3.71 Å [3 more F at 3.97 to 4.03 Å]", "Pu": "8 F (2 at 2.27, 4 at 2.42 and 2 at 2.63 Å) [PuF₈ hexagonal bipyramid]", "V1 and V2": "6 F at 1.99 to 2.07 Å [VF₆ octahedron, angles 77 to 103°]", "F1": "1 V at 2.07 Å, 1 Pu at 2.27 Å and 3 Cs (1 at 3.15 and 2 at 3.71 Å)", "F2": "2 V at 2.04 Å (131° apart), 1 Pu at 2.63 Å and 1 Cs at 3.47 Å", "F3": "1 V at 1.99 Å, 1 Pu at 2.42 Å and 2 Cs at 3.08 Å", "F4": "2 V at 2.00 and 2.02 Å (140° apart) and 2 Cs at 3.31 and 3.52 Å"}, "shortest_distances_of_other_pairs_Å": {"V–V": 3.71, "Pu–V": 3.71}, "lowest_mixture_of_other_formulas": [{"formula": "CsV2F6", "space_group": "Fd-3m", "share_of_atoms": 0.5, "formation_energy_eV_per_atom": -3.189, "structure_is_from": "our own calculations"}, {"formula": "CsVF3", "space_group": "P6_3/mmc", "share_of_atoms": 0.278, "formation_energy_eV_per_atom": -3.048, "structure_is_by_analogy": true}, {"formula": "PuF3", "space_group": "P6_3cm", "share_of_atoms": 0.222, "formation_energy_eV_per_atom": -4.229, "structure_is_by_analogy": true}], "energy_above_that_mixture_meV_per_atom": 34}, "structure": {"cell": {"a": 12.842, "b": 7.414, "c": 7.732, "beta": 125.32}, "sites": [["Cs", "4i", 0.3947, 0, 0.6377], ["Pu", "2a", 0, 0, 0], ["V", "2c", 0, 0, 0.5], ["V", "4e", 0.25, 0.25, 0], ["F", "4i", 0.0936, 0, 0.3544], ["F", "4i", 0.2314, 0, 0.0898], ["F", "8j", 0.104, 0.2798, 0.0229], ["F", "8j", 0.1221, 0.1964, 0.6915]], "relaxed_in": "r²SCAN+U (U = 1 eV on Pu and 1 eV on V)", "before_relaxation": {"source": "a calculated one from the Alexandria database", "space_group": "R-3m", "cell": {"a": 7.781, "c": 19.096}, "sites": [["Cs", "6c", 0, 0, 0.3889], ["Pu", "3a", 0, 0, 0], ["V", "9d", 0.5, 0, 0.5], ["F", "18h", 0.1289, 0.8711, 0.1771], ["F", "18h", 0.1478, 0.8522, 0.9417]]}}, "notes_on_the_results": {"notes": ["The crystal's relaxation moved far from the starting structure.", "The crystal's relaxation began in space group R-3m with 18 atoms in the primitive cell, and didn't keep that symmetry.", "Through its 8 F, Pu shares edges with 4 V, and corners with 2 V. Through its 6 F, V1 shares corners with 2 Pu and 4 V (V–F–V 140°). Through its 6 F, V2 shares edges with 2 Pu, and corners with 4 V (V–F–V 131 to 140°). That count leaves out Cs.", "The magnetic order is undecided, since the lowest states are too close to rank with confidence.", "Occupations of the f and d shells' natural orbitals, out of 1 for each spin, with U = 1 eV on Pu and 1 eV on V: Pu, majority 0.99 × 5, 0.07, 0.06 and minority 0.04 × 2, 0.02 × 2, 0.01 × 3; V2, majority 0.99 × 2, 0.68, 0.16, 0.13 and minority 0.13, 0.12, 0.05, 0.04 × 2; V1, majority 0.99, 0.98, 0.78, 0.14, 0.13 and minority 0.12, 0.11, 0.04 × 3. These 5f orbitals are found without spin–orbit coupling, which would mix them, so the real states are combinations of them.", "The electrons with a U may settle in several states, and this is the lowest that a search found in this cell. The orbitals with a U have less symmetry than the starting structure, and the atoms were free to follow.", "Its Fermi level lies about 0.1 eV below a gap of about 0.8 eV, with 1 hole between them for every 18 atoms.", "The crystal comes out as a metal with its U, which suits insulators: a U favours moments, and an order of charges or orbitals that would open a gap can be missed."]}, "run_times": {"relaxation_and_ground_state": ["The learned potential PET-OMat, first guess at the structure, which DFT may not use (18 atoms): 7 s on 4 vCPUs (Intel Xeon).", "r²SCAN+U single point, 6 runs (18 atoms, spin-polarised): from 59 s (16 k-points, light settings) to 2.7 min (3×3×3 k-mesh) on 4 vCPUs (Intel Xeon), summing to 9.1 min.", "r²SCAN+U single point, 22 runs (spin-polarised): from 32 s (18 atoms, 108 k-points, light settings) to 3.8 min (36 atoms, 160 k-points) on 16 vCPUs (Intel Xeon), summing to 34 min.", "r²SCAN+U search for the lowest filling of the orbitals, 3 runs (18 atoms, 2×2×2 k-mesh, spin-polarised, light settings): 63 s to 14 min each on 4 vCPUs (Intel Xeon), summing to 24 min.", "r²SCAN+U relaxation, 2 runs (18 atoms, 5×5×5 k-mesh, spin-polarised): 9.5 min (13 steps) and 13 min (15 steps) on 16 vCPUs (Intel Xeon).", "r²SCAN+U single point with band energies, 2 runs (18 atoms, 320 k-points, spin-polarised): 2.6 min (bands at 226 k-points) and 2.8 min (bands at 10 k-points) on 16 vCPUs (Intel Xeon).", "r²SCAN+U single point with density of states (18 atoms, 4×4×4 k-mesh, 8×8×8 k-mesh for the density of states, spin-polarised): 1.7 min on 16 vCPUs (Intel Xeon).", "r²SCAN+U+SOC single point with density of states (18 atoms, 4×4×4 k-mesh, 8×8×8 k-mesh for the density of states): 16 min on 16 vCPUs (Intel Xeon).", "Together these used 23 vCPU-hours."]}}